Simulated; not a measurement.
{"formula": "SeS", "space_group": "C2", "property": "orbital make-up of the electronic states", "method": {"name": "r²SCAN+rVV10, with Löwdin's projections of the states", "program": "our DFT code", "known_error": "In our tests on 61 crystals, our DFT code and VASP agreed within 0.05 eV on a centre and 1 point on a share nine times in ten, but another choice of orbitals often changes a share by 10 to 60% of itself, and typically moves a centre by 0.1 eV, or by 0.3 for an early metal's d and 0.7 for a metal's p."}, "notes": ["Our DFT code projects the states on free atoms' orbitals, made orthogonal by Löwdin's method, and our own script averages over energy, so counts and shares are approximate.", "A shell's centre is the mean energy of the middle 80% of its filled states, over all its element's atoms, and its marks are the means around their 10% and 90% points. Its count includes its share of the bonds, so a formally empty shell has one too.", "Energies are from the valence-band top, and states are counted down to −17 eV. A shell may have gaps between its marks, so its centre is a mean and needn't be a level. Weight in a distant band can pull a mark far out, and the centre too.", "The shares of the highest filled and the lowest empty state are means over any states that are degenerate with them. Those within 0.3 eV can differ, since a flatter band nearby can outweigh that state.", "The rest of the states lies in shells that aren't named, such as most elements' outer s, or in no orbital, as between the atoms.", "These states are calculated without spin–orbit coupling, which would split Se 4p.", "The remaining notes are on the crystal's structure and ground state.", "The gap in r²SCAN+rVV10 is typically 20 to 30% too narrow, by our tests."], "caution": "The crystal's structure or ground state is in some doubt; see the notes after the results.", "structure": {"cell": {"a": 8.059, "b": 5.379, "c": 5.013, "beta": 89.93}, "sites": [["Se", "4c", 0.1086, 0, 0.1683], ["S", "4c", 0.0966, 0.3586, 0.3541]], "relaxed_in": "r²SCAN+rVV10", "starting_structure": "a calculated one from the Alexandria database"}, "values": {"filled_shells": {"Se 4p": {"electrons_per_atom": 4.0, "centre_eV": -3.12, "lower_mark_eV": -8.1, "upper_mark_eV": -0.7}, "S 3p": {"electrons_per_atom": 4.2, "centre_eV": -3.62, "lower_mark_eV": -9.0, "upper_mark_eV": -0.8}}, "shares_within_0.3_eV_of_the_valence_band_top_percent": {"Se 4p": 49, "S 3p": 48, "the rest": 3}, "shares_within_0.3_eV_of_the_conduction_band_bottom_percent": {"Se 4p": 72, "S 3p": 14, "the rest": 14}, "shares_of_the_highest_filled_state_percent": {"Se 4p": 51, "S 3p": 47, "the rest": 2}, "shares_of_the_lowest_empty_state_percent": {"Se 4p": 82, "S 3p": 6, "the rest": 13}}, "ground_state": {"method": "r²SCAN+rVV10", "program": "our DFT code", "energy_above_hull_meV_per_atom": 56, "magnetic_order": "none"}, "notes_on_the_results": {"notes": ["The remaining notes are on the crystal's structure and ground state.", "The crystal's relaxation moved far from the starting structure.", "Another structure of this formula, one built by analogy with a form of TeSe, in space group P1, lies 13 meV per atom below the crystal."]}, "run_times": {"this_property": ["Our DFT code, r²SCAN+rVV10 single point with density of states (4 atoms, 180 k-points, 1,859-point k-mesh for the density of states): 14 s on 16 vCPUs (AMD EPYC)."]}}